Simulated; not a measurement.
{"material": "amorphous Si₁₅As₆Se₇₉", "nominal_atomic_percent": {"As": 6.0, "Se": 79.0, "Si": 15.0}, "how_its_cells_were_made": "A learned potential (a NEP) cooled 6 melts of about 100 atoms (starting temperature 1200 K) at 0.7 K/ps, under 0.3 GPa, and another, PET-MAD, annealed them. VASP, in r²SCAN+rVV10 without spin, then relaxed each glass's atoms and volume at 0 K. The melts were cooled under a load, which was chosen to bring six trial glasses near their measured densities. So fast a quench leaves more disorder than a real glass has, and the composition may really crystallise or unmix.", "cell": "Number 1 of 6. One cell's values scatter about the glass's.", "atoms_in_the_cell": {"As": 6, "Se": 79, "Si": 15}, "structure": {"method": "A learned potential's quench, last relaxed in r²SCAN+rVV10 by our DFT code.", "cubic_cell_side_angstrom": 14.722, "positions_angstrom": {"As": [[3.94, 7.38, 3.1], [9.28, 7.99, 6.13], [0.67, 8.89, 0.95], [2.95, 1.14, 3.1], [8.66, 6.58, 12.6], [5.55, 8.14, 13.31]], "Se": [[8.19, 14.66, 6.53], [4.63, 8.81, 9.78], [3.34, 7.09, 8.81], [7.13, 13.96, 9.9], [12.17, 10.42, 7.03], [4.8, 0.53, 1.61], [4.43, 0.35, 7.65], [8.62, 7.4, 3.89], [2.12, 7.13, 4.68], [7.41, 12.52, 0.49], [11.11, 13.29, 0.48], [11.43, 13.16, 9.06], [2.04, 2.04, 14.54], [1.67, 4.9, 4.16], [0.26, 12.31, 1.4], [11.44, 2.35, 14.39], [11.22, 13.7, 5.28], [5.63, 0.54, 13.12], [9.84, 10.12, 1.57], [5.16, 10.5, 12.86], [3.74, 12.28, 9.97], [10.13, 10.61, 3.82], [6.47, 8.64, 0.77], [5.57, 0.84, 10.89], [10.16, 6.29, 1.05], [5.19, 9.0, 4.4], [9.42, 6.67, 10.3], [11.91, 9.72, 10.76], [2.95, 13.69, 4.15], [12.57, 0.36, 0.2], [3.64, 7.03, 14.33], [11.35, 8.28, 1.45], [14.14, 7.06, 14.69], [14.53, 4.72, 2.75], [1.79, 9.89, 13.75], [8.88, 9.0, 12.83], [8.91, 0.67, 2.71], [4.08, 11.41, 1.62], [5.38, 4.31, 8.59], [10.71, 5.77, 13.56], [7.27, 2.91, 8.22], [8.24, 2.79, 11.78], [1.05, 0.84, 1.63], [1.6, 4.19, 9.45], [0.62, 5.12, 0.57], [0.04, 7.06, 7.37], [4.39, 4.07, 12.29], [1.23, 1.89, 6.66], [9.83, 4.19, 6.2], [13.02, 3.97, 8.17], [9.26, 3.01, 2.74], [10.87, 6.23, 6.65], [14.58, 13.14, 6.63], [14.13, 12.69, 12.44], [10.97, 3.4, 4.27], [7.2, 7.14, 7.02], [10.48, 12.23, 13.19], [0.54, 1.75, 12.78], [13.54, 10.45, 0.98], [14.26, 0.6, 5.69], [7.55, 2.04, 13.81], [0.26, 7.98, 11.75], [13.43, 6.37, 10.86], [5.75, 11.52, 7.22], [2.28, 10.13, 7.05], [1.36, 14.36, 9.82], [14.07, 0.94, 9.74], [0.66, 9.65, 10.1], [2.81, 5.8, 12.5], [6.68, 12.84, 3.81], [5.84, 5.1, 10.73], [11.81, 2.55, 12.08], [12.0, 12.11, 3.75], [8.22, 12.86, 13.01], [2.7, 13.43, 13.4], [10.04, 1.37, 11.13], [8.89, 10.23, 9.11], [5.37, 5.56, 3.85], [5.93, 1.94, 4.75]], "Si": [[9.77, 8.89, 10.75], [0.15, 2.68, 8.52], [5.87, 10.81, 0.27], [6.38, 1.28, 6.91], [0.98, 12.02, 13.96], [6.56, 7.22, 4.84], [11.09, 10.9, 9.0], [1.54, 8.43, 8.42], [5.36, 13.24, 8.67], [4.05, 10.59, 8.44], [14.48, 5.51, 9.05], [1.05, 14.29, 12.1], [7.4, 0.24, 4.37], [4.71, 13.29, 2.74], [12.37, 12.69, 7.01]]}}, "density": {"method": "The volume that VASP's r²SCAN+rVV10 gave after the learned potential's quench.", "known_error": "It was about 4% under the measured density in 32 chalcogenide glasses and films.", "g_per_cm3": 3.7}, "thermal_conductivity": {"method": "Calculated by the harmonic theory of Allen and Feldman, in r²SCAN+rVV10 without spin, by our plane-wave PAW DFT code. That relaxed the cell's atoms again at its volume, to 0.003 eV/Å, and found its force constants by perturbation theory, at 300 eV and Γ. They were interpolated to 4×4×4 wavevectors, with the long-ranged forces of the Born charges. A mode's diffusivity sums its couplings to the others by the heat flux, and we gave that sum's delta function a Gaussian's standard deviation of 0.39 meV, which is four spacings of the lower half of the modes. The modes have Bose–Einstein statistics, and the structure is frozen at every temperature. Anharmonicity, the long free paths of sound waves, any electrons' heat and a film's interfaces are left out.", "known_error": "It usually reads low, and it failed its check on changes. For about 35 chalcogenide glasses and films at room temperature, it gave a median of about 0.75 of the measured value, and 0.6 to 1.15 for eight in ten. Most bulk selenides read about 0.7, as did Ge₂Sb₂Te₅, the best-measured film, while one laboratory's films and two Te-rich glasses mostly read high. It followed the changes among bulk Ge–Ga–Se glasses, but among like tellurides it did worse than assuming none. Other temperatures are unchecked, and many such glasses soften or crystallise below 600 K.", "at_300_k_w_per_m_k": 0.11, "along_x_y_and_z_at_300_k_w_per_m_k": [0.092, 0.124, 0.114], "by_temperature_w_per_m_k": {"100 K": 0.0994, "150 K": 0.105, "200 K": 0.107, "250 K": 0.109, "300 K": 0.11, "400 K": 0.111, "500 K": 0.112, "600 K": 0.112}}, "dielectric_response": {"method": "Perturbation theory in r²SCAN+rVV10 by our DFT code, on one shifted k-point, with the ions' part from the harmonic modes at Γ. One soft mode can dominate that part in a cell.", "known_error": "These weren't checked against measurements, and defect levels in a quenched cell's gap can inflate them. In 99 chalcogenide cells the electronic constant was a median 6% above that of a method in VASP, and the static one 9%.", "electronic_dielectric_constant": 5.46, "static_dielectric_constant": 6.64, "mean_born_charges_e": {"As": 1.3, "Se": -0.52, "Si": 2.23}}, "run_times": ["r²SCAN+rVV10 relaxation, perturbation theory with a field and Allen–Feldman sums in our DFT code (100 atoms): 1,530 s on 16 vCPUs (AMD EPYC)."]}